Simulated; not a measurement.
{"material": "amorphous SiO₂ on InAs", "family": "amorphous insulators on silicon, germanium and other cubic channels", "design": {"channel": "InAs", "host": "Si", "guest": "Si", "share": 0.4, "nitrogen": 0}, "what": "one periodic stack of amorphous SiO₂ and InAs(001), with two interfaces", "formula": "In48As40O126Si57", "method": "A stack is periodic, with two abrupt interfaces on InAs(001), and has no native oxide, interlayer, hydrogen or fixed charge. Both of the channel's faces end in In. The insulator has just enough extra anions to take the electrons of the faces' cut bonds. The insulator was melted and quenched between the faces by the learned potential PET-MAD, with every mass set to 25 u, under restraints that keep the channel whole, its back bonds free of anions, the anions apart and the film unpolarised. Then r²SCAN relaxed it for up to about eight steps at one k-point, with the channel's inner planes held, and lined up the two sides by the potentials at their atoms. The insulator's edges are medians over 6 cells of the glass alone, which PET-MAD quenched and r²SCAN relaxed. They are from PBE0 with 1/ε∞ of exact exchange, in one snapshot of PET-MAD's zero-point and 300 K vibrations. The channel's edges are HSE06's at r²SCAN's lattice, with the valence edge raised as spin–orbit coupling raises r²SCAN's. The code is our DFT code, but for the channel's lattice and spin–orbit shift and the glass's ε∞, which are VASP's.", "check_against_measurements": {"summary": "This method failed its check, against internal photoemission from one group on 12 channels and photoemission from seven groups on silicon. Between channels, a change in the insulator's conduction edge over the channel's valence edge was 0.68 eV off (root mean square), where 0.5 was allowed and predicting no change gives 0.70. A change of insulator was 0.69 eV off for electrons, against 0.64, and 0.87 for holes, against 0.92. Without silica, both were about twice as far off as predicting no change. Against internal photoemission, the conduction edges of insulators other than silica lay 0.5 eV too low on silicon, on average, and 0.5 eV too high on germanium. Barriers for holes were 0.7 eV too high on average, and Al₂O₃'s and HfO₂'s on silicon 0.9 to 2.3 eV too high. Nine of the alloy channels weren't compared, SiGe among them. The channel's gap, which the barrier for electrons subtracts, is unchecked, as are the density, the permittivity and the bonds.", "properties": {}}, "caveats": ["The potential feels no long-range field, and it sets where the ions near the interface end up, and so the interface's dipole. Melting eight pairs again in r²SCAN moved their mean barriers by up to 0.7 eV, and the standard errors leave that out.", "A stack has a gap if r²SCAN gives it over 0.3 eV at its one k-point. The others are averaged in, and the mean is unsound if they are the majority.", "By our own rule, a cell is partly crystallised if its cations' strongest Bragg peak is over half a perfect crystal's. Glassy ones have 0.15 to 0.4 of it, and some lie between.", "The hybrid's gaps of these glasses can miss those of real films by about 2 eV either way. Silica's is 9.9 eV against a measured 8.9 (Afanas'ev and Stesmans, 2000)."], "this_stack": {"electron_barrier_ev": 5.072, "hole_barrier_ev": 4.522, "r2scan_gap_at_one_k_point_ev": 1.214}, "mean_of_all_stacks": {"electron_barrier_ev": 5.046, "hole_barrier_ev": 4.548, "percent_with_a_gap": 100.0}, "partly_crystallised": false, "strongest_bragg_peak_of_the_cations": 0.153, "mean_atom_of_the_channel_faces": {"bonds_to_insulator_anions": 2.5, "bonds_to_insulator_cations": 0.25, "bonds_along_the_face": 0.0, "share_with_under_four_bonds": 0.0}, "largest_force_left_ev_angstrom": 0.231, "quench_ps": 13.8, "structure_from_learned_potential": {"lattice_angstrom": [[12.219, 0.0, 0.0], [0.0, 12.219, 0.0], [0.0, 0.0, 33.645]], "sites_fractional": [["In", 0.0408, 0.0388, 0.4561], ["In", 0.253, 0.2727, 0.4381], ["In", 0.9737, 0.5252, 0.4551], ["In", 0.2619, 0.7583, 0.437], ["In", 0.5034, 0.9669, 0.4731], ["In", 0.7701, 0.2827, 0.4354], ["In", 0.5133, 0.5321, 0.4481], ["In", 0.728, 0.7847, 0.4624], ["As", 0.1123, 0.4062, 0.4086], ["As", 0.3853, 0.123, 0.4127], ["As", 0.1225, 0.8919, 0.4062], ["As", 0.3872, 0.6307, 0.3977], ["As", 0.6188, 0.392, 0.4016], ["As", 0.8902, 0.1291, 0.4073], ["As", 0.6137, 0.8906, 0.4089], ["As", 0.8571, 0.6505, 0.4101], ["In", 0.0071, 0.2589, 0.3618], ["In", 0.26, 0.0124, 0.3629], ["In", 0.9971, 0.7525, 0.3637], ["In", 0.2519, 0.5034, 0.3602], ["In", 0.4962, 0.2456, 0.363], ["In", 0.7519, 0.0025, 0.3643], ["In", 0.5134, 0.7634, 0.3596], ["In", 0.7589, 0.5128, 0.3615], ["As", 0.125, 0.125, 0.3178], ["As", 0.375, 0.375, 0.3178], ["As", 0.125, 0.625, 0.3178], ["As", 0.375, 0.875, 0.3178], ["As", 0.625, 0.125, 0.3178], ["As", 0.875, 0.375, 0.3178], ["As", 0.625, 0.625, 0.3178], ["As", 0.875, 0.875, 0.3178], ["In", 0.0, 0.0, 0.2724], ["In", 0.25, 0.25, 0.2724], ["In", 0.0, 0.5, 0.2724], ["In", 0.25, 0.75, 0.2724], ["In", 0.5, 0.0, 0.2724], ["In", 0.75, 0.25, 0.2724], ["In", 0.5, 0.5, 0.2724], ["In", 0.75, 0.75, 0.2724], ["As", 0.125, 0.375, 0.227], ["As", 0.375, 0.125, 0.227], ["As", 0.125, 0.875, 0.227], ["As", 0.375, 0.625, 0.227], ["As", 0.625, 0.375, 0.227], ["As", 0.875, 0.125, 0.227], ["As", 0.625, 0.875, 0.227], ["As", 0.875, 0.625, 0.227], ["In", 0.0, 0.25, 0.1816], ["In", 0.25, 0.0, 0.1816], ["In", 0.0, 0.75, 0.1816], ["In", 0.25, 0.5, 0.1816], ["In", 0.5, 0.25, 0.1816], ["In", 0.75, 0.0, 0.1816], ["In", 0.5, 0.75, 0.1816], ["In", 0.75, 0.5, 0.1816], ["As", 0.125, 0.125, 0.1362], ["As", 0.375, 0.375, 0.1362], ["As", 0.125, 0.625, 0.1362], ["As", 0.375, 0.875, 0.1362], ["As", 0.625, 0.125, 0.1362], ["As", 0.875, 0.375, 0.1362], ["As", 0.625, 0.625, 0.1362], ["As", 0.875, 0.875, 0.1362], ["In", 0.0029, 0.9931, 0.0919], ["In", 0.2483, 0.2546, 0.0905], ["In", 0.9984, 0.5084, 0.0912], ["In", 0.2523, 0.7466, 0.0923], ["In", 0.5003, 0.9988, 0.0929], ["In", 0.7556, 0.2421, 0.0909], ["In", 0.5081, 0.4886, 0.0933], ["In", 0.7534, 0.7532, 0.0874], ["As", 0.1428, 0.4028, 0.0485], ["As", 0.3802, 0.1247, 0.0473], ["As", 0.1552, 0.8953, 0.0502], ["As", 0.3776, 0.6094, 0.0509], ["As", 0.6322, 0.3708, 0.0455], ["As", 0.8679, 0.1047, 0.0444], ["As", 0.6067, 0.8692, 0.0458], ["As", 0.9061, 0.6499, 0.0424], ["In", 0.0047, 0.258, 0.0244], ["In", 0.3173, 0.9783, 0.9946], ["In", 0.0694, 0.7879, 0.9936], ["In", 0.2767, 0.5288, 0.9882], ["In", 0.5162, 0.2312, 0.0023], ["In", 0.7195, 0.9927, 0.9967], ["In", 0.503, 0.7064, 0.0004], ["In", 0.7691, 0.5099, 0.0134], ["Si", 0.738, 0.6905, 0.7605], ["O", 0.387, 0.7891, 0.6501], ["O", 0.275, 0.6797, 0.4908], ["O", 0.5278, 0.277, 0.6143], ["O", 0.787, 0.6611, 0.927], ["O", 0.5994, 0.1383, 0.7562], ["O", 0.7147, 0.8195, 0.8688], ["O", 0.9213, 0.9623, 0.63], ["Si", 0.7445, 0.5449, 0.9093], ["Si", 0.9675, 0.1761, 0.907], ["Si", 0.326, 0.7838, 0.5134], ["O", 0.4297, 0.7618, 0.5423], ["O", 0.1845, 0.9053, 0.8217], ["O", 0.4671, 0.3006, 0.7545], ["O", 0.3695, 0.2151, 0.6647], ["O", 0.9046, 0.9153, 0.8839], ["O", 0.9896, 0.0477, 0.7127], ["O", 0.3871, 0.8119, 0.9768], ["O", 0.012, 0.1449, 0.6119], ["O", 0.4514, 0.6281, 0.8755], ["O", 0.5021, 0.1372, 0.8901], ["O", 0.494, 0.8352, 0.8688], ["Si", 0.5507, 0.6496, 0.7089], ["Si", 0.9786, 0.1584, 0.7376], ["O", 0.4841, 0.339, 0.539], ["O", 0.5712, 0.8917, 0.6648], ["O", 0.6128, 0.1215, 0.9651], ["O", 0.3068, 0.9799, 0.5885], ["O", 0.234, 0.361, 0.7014], ["O", 0.399, 0.4575, 0.4819], ["O", 0.9471, 0.7061, 0.5767], ["Si", 0.4809, 0.5455, 0.9114], ["O", 0.8409, 0.3174, 0.5516], ["O", 0.4216, 0.4313, 0.8994], ["O", 0.2825, 0.3019, 0.5069], ["Si", 0.169, 0.3301, 0.7418], ["O", 0.7792, 0.0129, 0.7553], ["O", 0.3067, 0.767, 0.9031], ["O", 0.9414, 0.7059, 0.6569], ["Si", 0.5609, 0.5409, 0.6521], ["Si", 0.3584, 0.5082, 0.6052], ["O", 0.2164, 0.7056, 0.6867], ["Si", 0.9101, 0.3927, 0.5827], ["O", 0.1209, 0.9965, 0.656], ["O", 0.489, 0.5305, 0.6121], ["Si", 0.3845, 0.1551, 0.8679], ["O", 0.6891, 0.8105, 0.7712], ["Si", 0.5067, 0.2389, 0.5691], ["O", 0.0831, 0.2448, 0.9037], ["Si", 0.2047, 0.1914, 0.5165], ["Si", 0.8938, 0.3717, 0.9514], ["Si", 0.1866, 0.0076, 0.8526], ["O", 0.5697, 0.2243, 0.6872], ["O", 0.0937, 0.4274, 0.7613], ["O", 0.7022, 0.2796, 0.4954], ["O", 0.3438, 0.9001, 0.7716], ["O", 0.1973, 0.8029, 0.6156], ["Si", 0.8689, 0.5955, 0.8344], ["Si", 0.8577, 0.9826, 0.514], ["O", 0.6108, 0.8485, 0.5071], ["O", 0.9179, 0.5048, 0.558], ["O", 0.2048, 0.68, 0.9676], ["O", 0.6127, 0.97, 0.9135], ["O", 0.6112, 0.6618, 0.6648], ["O", 0.0307, 0.3116, 0.8214], ["O", 0.6965, 0.4753, 0.5309], ["Si", 0.0944, 0.2417, 0.6], ["O", 0.396, 0.957, 0.701], ["Si", 0.0024, 0.9428, 0.9147], ["O", 0.2002, 0.0119, 0.7283], ["O", 0.3116, 0.0436, 0.8642], ["O", 0.8618, 0.5256, 0.6873], ["O", 0.4159, 0.3174, 0.9655], ["Si", 0.2066, 0.8943, 0.5812], ["O", 0.462, 0.9916, 0.5318], ["O", 0.232, 0.3959, 0.9379], ["O", 0.9754, 0.526, 0.8202], ["O", 0.093, 0.9619, 0.581], ["O", 0.8085, 0.6561, 0.5184], ["O", 0.998, 0.843, 0.9448], ["O", 0.2904, 0.6142, 0.6188], ["O", 0.7678, 0.0806, 0.5089], ["Si", 0.7508, 0.9173, 0.7878], ["O", 0.6108, 0.1712, 0.5527], ["O", 0.513, 0.0704, 0.6313], ["O", 0.0157, 0.6187, 0.5033], ["O", 0.4818, 0.7589, 0.7185], ["O", 0.2724, 0.0792, 0.5184], ["Si", 0.3951, 0.7457, 0.868], ["O", 0.6206, 0.6812, 0.5553], ["Si", 0.791, 0.493, 0.6478], ["Si", 0.3748, 0.2287, 0.7782], ["O", 0.9776, 0.0365, 0.5104], ["Si", 0.3632, 0.0496, 0.5529], ["Si", 0.7989, 0.2966, 0.7584], ["O", 0.1365, 0.118, 0.8326], ["O", 0.0698, 0.8485, 0.7119], ["O", 0.3941, 0.1695, 0.5705], ["O", 0.7859, 0.8056, 0.6153], ["Si", 0.2781, 0.3104, 0.6598], ["Si", 0.6598, 0.1532, 0.5087], ["O", 0.8302, 0.7069, 0.7265], ["Si", 0.7771, 0.3775, 0.5156], ["O", 0.1791, 0.2555, 0.6355], ["O", 0.3309, 0.4733, 0.5593], ["O", 0.6343, 0.6217, 0.7444], ["O", 0.8778, 0.3615, 0.9988], ["Si", 0.2606, 0.8226, 0.796], ["O", 0.6828, 0.3352, 0.7396], ["O", 0.3318, 0.747, 0.826], ["Si", 0.272, 0.7265, 0.6434], ["O", 0.2589, 0.2923, 0.7745], ["Si", 0.4582, 0.8503, 0.6841], ["O", 0.1908, 0.7463, 0.7651], ["O", 0.9698, 0.0643, 0.933], ["O", 0.7893, 0.6259, 0.7978], ["Si", 0.9959, 0.4157, 0.7942], ["O", 0.7947, 0.4564, 0.9412], ["Si", 0.2796, 0.783, 0.9496], ["O", 0.4863, 0.5374, 0.6937], ["Si", 0.0367, 0.0166, 0.6196], ["Si", 0.6841, 0.6067, 0.5232], ["Si", 0.845, 0.8273, 0.8572], ["O", 0.4192, 0.0365, 0.9508], ["O", 0.6645, 0.4583, 0.6536], ["O", 0.7977, 0.5237, 0.8663], ["O", 0.6744, 0.0047, 0.8143], ["Si", 0.8693, 0.7052, 0.6164], ["O", 0.8518, 0.4073, 0.4765], ["O", 0.5667, 0.8778, 0.5874], ["O", 0.4049, 0.2095, 0.8246], ["O", 0.668, 0.6522, 0.9906], ["O", 0.147, 0.2131, 0.5576], ["O", 0.1149, 0.2413, 0.9781], ["O", 0.8544, 0.8727, 0.8121], ["O", 0.3196, 0.2418, 0.8962], ["O", 0.7125, 0.0054, 0.6195], ["O", 0.6318, 0.6248, 0.4787], ["O", 0.0344, 0.6409, 0.7223], ["Si", 0.5774, 0.254, 0.7336], ["Si", 0.4943, 0.1923, 0.6499], ["Si", 0.6056, 0.8501, 0.8939], ["O", 0.0861, 0.2326, 0.7298], ["Si", 0.3739, 0.3975, 0.5226], ["O", 0.6015, 0.7662, 0.9323], ["O", 0.032, 0.3547, 0.592], ["Si", 0.1304, 0.7341, 0.722], ["O", 0.4316, 0.5827, 0.9547], ["O", 0.8755, 0.3941, 0.7744], ["Si", 0.918, 0.6438, 0.6989], ["O", 0.6137, 0.5295, 0.911], ["O", 0.2267, 0.8406, 0.5382], ["O", 0.8778, 0.2573, 0.9279], ["O", 0.0179, 0.4162, 0.9426], ["O", 0.7952, 0.5956, 0.6171], ["O", 0.8695, 0.2273, 0.7259], ["O", 0.8485, 0.393, 0.6248], ["Si", 0.5318, 0.0659, 0.93], ["Si", 0.3278, 0.9966, 0.7394], ["O", 0.7746, 0.8485, 0.9701], ["O", 0.9374, 0.1507, 0.8612], ["O", 0.8475, 0.8912, 0.4796], ["O", 0.8368, 0.9363, 0.5582], ["O", 0.5801, 0.1205, 0.4734], ["O", 0.3687, 0.1113, 0.7565], ["Si", 0.0958, 0.9749, 0.7024], ["Si", 0.1161, 0.3226, 0.9412], ["Si", 0.5564, 0.8006, 0.5482], ["Si", 0.5884, 0.9612, 0.6244], ["Si", 0.0208, 0.1791, 0.8251], ["Si", 0.7034, 0.1004, 0.7815], ["O", 0.7665, 0.2117, 0.7946], ["O", 0.9737, 0.1295, 0.7844], ["O", 0.3628, 0.8619, 0.4746], ["O", 0.1355, 0.1829, 0.475], ["O", 0.2073, 0.8916, 0.9587], ["Si", 0.8138, 0.9313, 0.6049], ["O", 0.1139, 0.9681, 0.8897], ["Si", 0.7159, 0.7383, 0.9569], ["O", 0.3262, 0.4085, 0.6337], ["Si", 0.3551, 0.341, 0.9247], ["Si", 0.9292, 0.6258, 0.5387], ["O", 0.9038, 0.708, 0.8565]]}, "structure_after_r2scan": {"lattice_angstrom": [[12.219, 0.0, 0.0], [0.0, 12.219, 0.0], [0.0, 0.0, 33.645]], "sites_fractional": [["In", 0.032, 0.0303, 0.4577], ["In", 0.2544, 0.2678, 0.441], ["In", 0.9685, 0.5123, 0.4566], ["In", 0.2557, 0.7478, 0.4384], ["In", 0.4989, 0.9462, 0.4781], ["In", 0.7655, 0.274, 0.4355], ["In", 0.5042, 0.5194, 0.4493], ["In", 0.7219, 0.7656, 0.4643], ["As", 0.1108, 0.3976, 0.4106], ["As", 0.3835, 0.1175, 0.4143], ["As", 0.1196, 0.886, 0.4081], ["As", 0.3846, 0.625, 0.3985], ["As", 0.6154, 0.3852, 0.4022], ["As", 0.8868, 0.1223, 0.4073], ["As", 0.6114, 0.8831, 0.4119], ["As", 0.8549, 0.642, 0.4116], ["In", 0.0047, 0.255, 0.3623], ["In", 0.2569, 0.0097, 0.3642], ["In", 0.9939, 0.7491, 0.3648], ["In", 0.2471, 0.4983, 0.3611], ["In", 0.491, 0.2404, 0.3634], ["In", 0.7461, 0.9966, 0.3652], ["In", 0.5109, 0.7608, 0.3608], ["In", 0.7545, 0.5082, 0.3622], ["As", 0.125, 0.125, 0.3178], ["As", 0.375, 0.375, 0.3178], ["As", 0.125, 0.625, 0.3178], ["As", 0.375, 0.875, 0.3178], ["As", 0.625, 0.125, 0.3178], ["As", 0.875, 0.375, 0.3178], ["As", 0.625, 0.625, 0.3178], ["As", 0.875, 0.875, 0.3178], ["In", 0.0, 0.0, 0.2724], ["In", 0.25, 0.25, 0.2724], ["In", 0.0, 0.5, 0.2724], ["In", 0.25, 0.75, 0.2724], ["In", 0.5, 0.0, 0.2724], ["In", 0.75, 0.25, 0.2724], ["In", 0.5, 0.5, 0.2724], ["In", 0.75, 0.75, 0.2724], ["As", 0.125, 0.375, 0.227], ["As", 0.375, 0.125, 0.227], ["As", 0.125, 0.875, 0.227], ["As", 0.375, 0.625, 0.227], ["As", 0.625, 0.375, 0.227], ["As", 0.875, 0.125, 0.227], ["As", 0.625, 0.875, 0.227], ["As", 0.875, 0.625, 0.227], ["In", 0.0, 0.25, 0.1816], ["In", 0.25, 0.0, 0.1816], ["In", 0.0, 0.75, 0.1816], ["In", 0.25, 0.5, 0.1816], ["In", 0.5, 0.25, 0.1816], ["In", 0.75, 0.0, 0.1816], ["In", 0.5, 0.75, 0.1816], ["In", 0.75, 0.5, 0.1816], ["As", 0.125, 0.125, 0.1362], ["As", 0.375, 0.375, 0.1362], ["As", 0.125, 0.625, 0.1362], ["As", 0.375, 0.875, 0.1362], ["As", 0.625, 0.125, 0.1362], ["As", 0.875, 0.375, 0.1362], ["As", 0.625, 0.625, 0.1362], ["As", 0.875, 0.875, 0.1362], ["In", 0.0012, 0.994, 0.0912], ["In", 0.2527, 0.2503, 0.09], ["In", 0.9997, 0.5076, 0.0906], ["In", 0.2517, 0.7472, 0.0921], ["In", 0.5027, 0.9959, 0.0921], ["In", 0.754, 0.2413, 0.09], ["In", 0.5079, 0.4879, 0.0925], ["In", 0.7534, 0.752, 0.0869], ["As", 0.1449, 0.3981, 0.0475], ["As", 0.3767, 0.115, 0.0458], ["As", 0.1507, 0.892, 0.049], ["As", 0.3695, 0.6027, 0.0509], ["As", 0.6257, 0.3642, 0.0436], ["As", 0.8624, 0.0995, 0.0432], ["As", 0.6017, 0.8593, 0.0445], ["As", 0.9034, 0.6453, 0.0409], ["In", 0.0018, 0.2526, 0.0254], ["In", 0.312, 0.9663, 0.9933], ["In", 0.0626, 0.7763, 0.9938], ["In", 0.2676, 0.5152, 0.9882], ["In", 0.5123, 0.22, 0.9998], ["In", 0.715, 0.9815, 0.9947], ["In", 0.4952, 0.691, 0.9982], ["In", 0.7666, 0.5008, 0.0135], ["Si", 0.7261, 0.6675, 0.7606], ["O", 0.3801, 0.7558, 0.6505], ["O", 0.2714, 0.6588, 0.4906], ["O", 0.5234, 0.2514, 0.6166], ["O", 0.7789, 0.6448, 0.9265], ["O", 0.5831, 0.1173, 0.76], ["O", 0.7064, 0.7985, 0.8675], ["O", 0.9102, 0.9359, 0.6328], ["Si", 0.7366, 0.5282, 0.9091], ["Si", 0.956, 0.1578, 0.9072], ["Si", 0.3212, 0.7602, 0.5152], ["O", 0.4237, 0.7344, 0.5441], ["O", 0.1717, 0.8825, 0.8227], ["O", 0.4524, 0.279, 0.7533], ["O", 0.3616, 0.1946, 0.6655], ["O", 0.8944, 0.8951, 0.883], ["O", 0.9753, 0.0217, 0.7135], ["O", 0.3799, 0.7992, 0.976], ["O", 0.9974, 0.1163, 0.6095], ["O", 0.4419, 0.6091, 0.8753], ["O", 0.4923, 0.1176, 0.887], ["O", 0.4852, 0.8164, 0.868], ["Si", 0.5369, 0.6217, 0.7103], ["Si", 0.9646, 0.1343, 0.7372], ["O", 0.4784, 0.3205, 0.5419], ["O", 0.5579, 0.8674, 0.6683], ["O", 0.6046, 0.1091, 0.962], ["O", 0.2918, 0.961, 0.5905], ["O", 0.219, 0.3378, 0.6985], ["O", 0.3938, 0.4257, 0.4799], ["O", 0.9399, 0.6861, 0.5787], ["Si", 0.473, 0.5267, 0.911], ["O", 0.8389, 0.2966, 0.5521], ["O", 0.4155, 0.4116, 0.8992], ["O", 0.2787, 0.2807, 0.5098], ["Si", 0.1541, 0.3067, 0.7391], ["O", 0.7619, 0.9905, 0.7548], ["O", 0.2985, 0.7479, 0.903], ["O", 0.9298, 0.6849, 0.658], ["Si", 0.5488, 0.5127, 0.6538], ["Si", 0.3452, 0.4815, 0.6046], ["O", 0.2079, 0.6791, 0.6883], ["Si", 0.9058, 0.3703, 0.5844], ["O", 0.1092, 0.9764, 0.6564], ["O", 0.4746, 0.4982, 0.6149], ["Si", 0.3727, 0.1356, 0.8663], ["O", 0.6761, 0.7866, 0.7719], ["Si", 0.5015, 0.2177, 0.5709], ["O", 0.0728, 0.2241, 0.9039], ["Si", 0.2002, 0.1709, 0.5174], ["Si", 0.8854, 0.3562, 0.9513], ["Si", 0.1751, 0.9876, 0.8524], ["O", 0.5605, 0.192, 0.6893], ["O", 0.08, 0.4041, 0.7592], ["O", 0.6985, 0.2598, 0.4959], ["O", 0.3311, 0.8816, 0.7731], ["O", 0.1895, 0.7785, 0.6177], ["Si", 0.8603, 0.5744, 0.8337], ["Si", 0.8497, 0.9647, 0.5158], ["O", 0.604, 0.8248, 0.5103], ["O", 0.9181, 0.4838, 0.5611], ["O", 0.1975, 0.6676, 0.9682], ["O", 0.6055, 0.9531, 0.9117], ["O", 0.5948, 0.6356, 0.6659], ["O", 0.0206, 0.2902, 0.8204], ["O", 0.6919, 0.4528, 0.5334], ["Si", 0.0836, 0.2123, 0.6003], ["O", 0.3721, 0.923, 0.7006], ["Si", 0.991, 0.9243, 0.9142], ["O", 0.1849, 0.9915, 0.7295], ["O", 0.3, 0.0238, 0.8636], ["O", 0.8513, 0.5036, 0.6883], ["O", 0.4007, 0.2999, 0.9652], ["Si", 0.1971, 0.8694, 0.583], ["O", 0.454, 0.9657, 0.5367], ["O", 0.2216, 0.3789, 0.9354], ["O", 0.9656, 0.5036, 0.8191], ["O", 0.0799, 0.9306, 0.582], ["O", 0.8036, 0.632, 0.521], ["O", 0.9895, 0.8248, 0.9443], ["O", 0.2768, 0.5848, 0.6207], ["O", 0.7558, 0.0571, 0.5072], ["Si", 0.7386, 0.8941, 0.7875], ["O", 0.6076, 0.1535, 0.5544], ["O", 0.4999, 0.0436, 0.633], ["O", 0.0113, 0.6007, 0.5057], ["O", 0.4667, 0.7303, 0.7203], ["O", 0.267, 0.0581, 0.5197], ["Si", 0.3863, 0.7269, 0.8678], ["O", 0.614, 0.6552, 0.5578], ["Si", 0.7816, 0.4705, 0.6485], ["Si", 0.3599, 0.206, 0.7762], ["O", 0.9677, 0.0225, 0.5119], ["Si", 0.3542, 0.028, 0.5554], ["Si", 0.7863, 0.2721, 0.7585], ["O", 0.1242, 0.0967, 0.8319], ["O", 0.0612, 0.8248, 0.7109], ["O", 0.3888, 0.1481, 0.5721], ["O", 0.7742, 0.783, 0.6149], ["Si", 0.264, 0.2815, 0.6579], ["Si", 0.6521, 0.1357, 0.5095], ["O", 0.8173, 0.6863, 0.7265], ["Si", 0.7729, 0.357, 0.5169], ["O", 0.1671, 0.2136, 0.6369], ["O", 0.3268, 0.4613, 0.5571], ["O", 0.6234, 0.5965, 0.745], ["O", 0.8735, 0.3523, 0.999], ["Si", 0.2488, 0.8018, 0.7967], ["O", 0.6694, 0.311, 0.7406], ["O", 0.3221, 0.7266, 0.826], ["Si", 0.2622, 0.6983, 0.6447], ["O", 0.2434, 0.2674, 0.7717], ["Si", 0.4443, 0.8207, 0.6853], ["O", 0.1793, 0.7255, 0.7657], ["O", 0.9565, 0.045, 0.9327], ["O", 0.7801, 0.6028, 0.7971], ["Si", 0.9845, 0.3931, 0.7929], ["O", 0.786, 0.4399, 0.9408], ["Si", 0.2716, 0.7699, 0.9493], ["O", 0.476, 0.507, 0.6958], ["Si", 0.0241, 0.9898, 0.6198], ["Si", 0.6792, 0.584, 0.5252], ["Si", 0.837, 0.8067, 0.8558], ["O", 0.413, 0.0201, 0.9489], ["O", 0.6555, 0.4343, 0.6546], ["O", 0.7889, 0.5051, 0.8661], ["O", 0.6655, 0.9805, 0.8156], ["Si", 0.8588, 0.6837, 0.6173], ["O", 0.846, 0.3923, 0.478], ["O", 0.5575, 0.8495, 0.591], ["O", 0.3886, 0.1897, 0.8228], ["O", 0.662, 0.6409, 0.9906], ["O", 0.1374, 0.1912, 0.5577], ["O", 0.1078, 0.2303, 0.9784], ["O", 0.8454, 0.8514, 0.8105], ["O", 0.3109, 0.2233, 0.895], ["O", 0.7004, 0.9805, 0.6235], ["O", 0.6275, 0.6042, 0.4808], ["O", 0.0224, 0.619, 0.7234], ["Si", 0.5645, 0.2294, 0.7349], ["Si", 0.4856, 0.1664, 0.6513], ["Si", 0.5977, 0.8326, 0.8925], ["O", 0.0706, 0.2091, 0.7279], ["Si", 0.3701, 0.3768, 0.5231], ["O", 0.5934, 0.7507, 0.9315], ["O", 0.0255, 0.3289, 0.5957], ["Si", 0.1199, 0.7108, 0.7226], ["O", 0.4253, 0.5648, 0.9546], ["O", 0.8633, 0.37, 0.774], ["Si", 0.9064, 0.6223, 0.6997], ["O", 0.6058, 0.5129, 0.9108], ["O", 0.2219, 0.8146, 0.5405], ["O", 0.8684, 0.2398, 0.929], ["O", 0.0086, 0.3998, 0.9408], ["O", 0.7851, 0.5737, 0.6182], ["O", 0.8547, 0.2024, 0.7256], ["O", 0.84, 0.371, 0.6258], ["Si", 0.5245, 0.05, 0.9275], ["Si", 0.3128, 0.9731, 0.7393], ["O", 0.7667, 0.8354, 0.9685], ["O", 0.9256, 0.133, 0.8614], ["O", 0.8429, 0.8671, 0.4838], ["O", 0.8268, 0.9272, 0.561], ["O", 0.563, 0.1048, 0.4772], ["O", 0.3584, 0.0879, 0.7546], ["Si", 0.0832, 0.9523, 0.7025], ["Si", 0.1068, 0.3062, 0.94], ["Si", 0.5497, 0.7744, 0.5511], ["Si", 0.5768, 0.9348, 0.6274], ["Si", 0.0088, 0.1581, 0.8247], ["Si", 0.6905, 0.0771, 0.7828], ["O", 0.7559, 0.1876, 0.795], ["O", 0.9607, 0.1081, 0.7842], ["O", 0.3586, 0.8427, 0.4776], ["O", 0.1332, 0.1679, 0.4756], ["O", 0.2, 0.8786, 0.9582], ["Si", 0.8022, 0.9102, 0.6071], ["O", 0.1028, 0.9505, 0.8898], ["Si", 0.7089, 0.7243, 0.9559], ["O", 0.3025, 0.3728, 0.6266], ["Si", 0.344, 0.3232, 0.9236], ["Si", 0.9248, 0.6043, 0.541], ["O", 0.8963, 0.6876, 0.855]]}, "definitions": "The barrier for holes is the channel's valence edge less the insulator's, and that for electrons is the insulator's conduction edge less the channel's. By our own rule, the glass's valence edge passes over one filled level for every 20 anions, which in oxides usually puts it 0.2 to 0.7 eV under the highest, and with nitrogen can put it further. Its conduction edge passes over up to as many empty levels that are spread over fewer than ten atoms.", "run_times": ["r²SCAN and HSE06 on the channel's crystal in our DFT code (8 atoms): 52 s on 16 vCPUs (AMD EPYC).", "melt, quench and vibrations of the glass with PET-MAD, 6 runs (117 atoms): 2,438 to 2,602 s each on 4 vCPUs (AMD EPYC).", "r²SCAN relaxation of the glass in our DFT code, 6 runs (117 atoms): 114 to 294 s each on 16 vCPUs (AMD EPYC, Intel Xeon).", "levels of the glass in our DFT code, once with HSE06 and twice with dielectric-dependent PBE0, 6 runs (117 atoms): 205 to 374 s each on 16 vCPUs (AMD EPYC, Intel Xeon).", "melt and quench of the insulator on the channel with PET-MAD, 10 runs (271 atoms): 592 to 1,949 s each on 16 vCPUs (AMD EPYC, Intel Xeon).", "r²SCAN relaxation of the stack in our DFT code, 10 runs (271 atoms): 234 to 738 s each on 16 vCPUs (AMD EPYC, Intel Xeon)."]}